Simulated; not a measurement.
{"formula": "KInSiS4", "space_group": "Cmcm", "property": "relaxed structure and formation energy", "method": {"name": "r²SCAN+rVV10", "program": "dft"}, "notes": ["A learned potential took the relaxation's first steps, and DFT finished it. No distortion of lower symmetry was looked for, except any that an order of spins or orbitals brings, so the crystal may be unstable against one.", "The hull is built from a list of measured and predicted phases of these elements, in the same method. Most of those were relaxed by a learned potential and then loosely by DFT, which in a few left the potential's cell as it was.", "A label such as S1 counts that element's sites, in the structure's order.", "The formation energy is relative to bcc K, fcc In, diamond Si and orthorhombic S₈.", "Our list of phases has no other structure of this formula, so none was compared.", "The gap in r²SCAN+rVV10 is typically 20 to 30% too narrow, by our tests."], "values": {"formation_energy_eV_per_atom": -0.962, "energy_above_hull_meV_per_atom": 64, "cohesive_energy_eV_per_atom": 3.92, "band_gap_eV": 2.03, "gap_is_direct": false, "least_direct_gap_eV": 2.1, "density_g_per_cm3": 2.76, "volume_Å3_per_atom": 26.69, "magnetic_order": "none", "dimensions_of_bonding": 3, "is_polar": false, "nearest_neighbours_Å": {"Si–S": 2.13, "In–S": 2.47, "K–S": 3.12}, "neighbours": {"K": "6 S at 3.12 Å [KS₆ octahedron, angles 74 to 106°]", "In": "4 S (2 at 2.47 and 2 at 2.49 Å) [InS₄, with angles of 84, 109 and 115°]", "Si": "4 S at 2.13 Å [SiS₄ tetrahedron, angles 103 to 113°]", "S1": "1 Si at 2.13 Å, 1 In at 2.47 Å (Si–S–In 106°) and 1 K at 3.12 Å", "S2": "1 Si at 2.13 Å, 1 In at 2.49 Å (Si–S–In 86°) and 2 K at 3.12 Å"}, "shortest_distances_of_other_pairs_Å": {"In–Si": 3.17, "K–K": 3.68}, "lowest_mixture_of_other_formulas": [{"formula": "K2Si2S5", "space_group": "C2/c", "share_of_atoms": 0.643, "formation_energy_eV_per_atom": -1.167, "structure_is_from": "OQMD"}, {"formula": "In2S3", "space_group": "I4_1/amd", "share_of_atoms": 0.357, "formation_energy_eV_per_atom": -0.772, "structure_is_from": "the Materials Project"}], "energy_above_that_mixture_meV_per_atom": 64}, "structure": {"cell": {"a": 8.342, "b": 12.173, "c": 7.359}, "sites": [["K", "4a", 0, 0, 0], ["In", "4c", 0, 0.3738, 0.25], ["Si", "4c", 0, 0.6344, 0.25], ["S", "8f", 0, 0.2563, 0.5234], ["S", "8g", 0.2005, 0.5258, 0.25]], "relaxed_in": "r²SCAN+rVV10", "before_relaxation": {"source": "a calculated one from the Alexandria database", "space_group": "Cmcm", "cell": {"a": 8.541, "b": 12.438, "c": 7.45}, "sites": [["K", "4a", 0, 0, 0], ["In", "4c", 0, 0.3753, 0.25], ["Si", "4c", 0, 0.632, 0.25], ["S", "8f", 0, 0.26, 0.5246], ["S", "8g", 0.1975, 0.5251, 0.25]]}}, "notes_on_the_results": {"notes": ["Through its 4 S, In shares an edge with 1 Si, and corners with 2 Si. Through its 4 S, Si shares an edge with 1 In, and corners with 2 In. That count leaves out K.", "No moments survive from a start with parallel spins.", "The band gap is indirect, from the zone-boundary point k = (0.5, 0.5, 0) to Γ. The least direct gap lies at Γ. Here k is in the reciprocal axes of the conventional cell."], "on_the_method": {"known_error": "On compounds with a large volume per atom in our tests, it missed measured formation enthalpies by 0.06 eV per atom and volumes by 1.7% on average. Its competing phases and elements may have used any of our builds. Put on one zero, their energies agreed within 0.13 meV per atom in nine of ten, but about one magnetic run in fifty ended in another state."}}, "run_times": {"relaxation_and_ground_state": ["The learned potential PET-MAD, first guess at the structure, which DFT may not use (14 atoms): 11 s on 4 vCPUs (AMD EPYC).", "r²SCAN+rVV10 single point (14 atoms, 3×3×3 k-mesh, spin-polarised): 10 s on 4 vCPUs (Intel Xeon).", "r²SCAN+rVV10 single point (14 atoms, 5×5×5 k-mesh): 5 s on 16 vCPUs (Intel Xeon).", "r²SCAN+rVV10 relaxation (14 atoms, 3×3×3 k-mesh, 6 steps): 7 s on 16 vCPUs (Intel Xeon).", "r²SCAN+rVV10 single point with band energies (14 atoms, 3×3×3 k-mesh, bands at 57 k-points): 5 s on 16 vCPUs (AMD EPYC).", "r²SCAN+rVV10 single point with band energies (14 atoms, 3×3×3 k-mesh, bands at 23 k-points): 9 s on 4 vCPUs (Intel Xeon).", "Together these used 6.5 vCPU-minutes."]}}